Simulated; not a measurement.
{"formula": "Cr3FeNi12", "space_group": "P4/mmm", "property": "plasma frequency and Fermi velocity", "method": {"name": "r²SCAN", "program": "The DFT code and BoltzTraP2 26.3.1", "known_error": "In our tests on 28 metals, its plasma frequencies missed the measured ones by 13% in the median and were mostly too high, most of all in the magnets Fe and FeSn, at 1.7 and 2.6 times the measured."}, "notes": ["BoltzTraP2 interpolated the bands from 14440 irreducible k-points. The sums over the Fermi surface are at 300 K, without spin–orbit coupling. The plasma frequency is Drude's, unscreened. All electrons are taken to have one mean free path λ, which isn't calculated. Correlations that make electrons heavier are left out.", "These are the figures of the magnetic order that is given, and can change much with that order.", "The remaining notes are on the crystal's structure and ground state.", "r²SCAN puts the magnetic metals Cr, Fe and Co too low in energy beside many of their compounds, so one that has been made can seem unstable, most of all where that element is among its competing phases.", "r²SCAN can give a metal moments that are too large, or that the real one lacks, and can choose the wrong order."], "values": {"plasma_frequency_eV": 3.5, "rms_fermi_velocity_1e5_m_per_s": 2.17, "resistivity_times_mean_free_path_1e-16_ohm_m2": 10.5, "lowest_plasma_frequency_eV": 3.09, "highest_plasma_frequency_eV": 3.69, "resistivity_times_mean_free_path_along_best_axis_1e-16_ohm_m2": 9.25, "resistivity_times_mean_free_path_along_worst_axis_1e-16_ohm_m2": 14.3, "spin_polarisation_of_current_percent": 35}, "structure": {"cell": {"a": 3.525, "c": 14.114}, "sites": [["Cr", "1a", 0, 0, 0], ["Cr", "2g", 0, 0, 0.2491], ["Fe", "1b", 0, 0, 0.5], ["Ni", "1c", 0.5, 0.5, 0], ["Ni", "1d", 0.5, 0.5, 0.5], ["Ni", "2h", 0.5, 0.5, 0.251], ["Ni", "4i", 0, 0.5, 0.1255], ["Ni", "4i", 0, 0.5, 0.3771]], "relaxed_in": "r²SCAN", "starting_structure": "a calculated one from the Alexandria database"}, "ground_state": {"method": "r²SCAN", "program": "dft", "energy_above_hull_meV_per_atom": 23, "magnetic_order": "ferromagnetic"}, "notes_on_the_results": {"notes": ["The plasma frequency is 3.69 eV in the ab plane and 3.09 along c, with a root mean square of 3.50.", "The resistivity times λ is 9.25 × 10⁻¹⁶ Ω m² in the ab plane and 14.3 along c, with a harmonic mean of 10.5.", "The mean plasma frequency is 2.87 eV for the majority spin and 2.00 eV for the minority spin, which add in squares. In these sums the two spins have 0.65 and 0.45 states per eV and atom, with root-mean-square velocities of 2.31 and 1.93 × 10⁵ m/s. With one relaxation time, the current's spin polarisation is 35%, in favour of the majority spin."]}, "run_times": {"this_property": ["r²SCAN single point with band energies, 107 runs (16 atoms, 1,176 k-points, spin-polarised): from 52 s (bands at 243 k-points) to 2.8 min (bands at 249 k-points) on 16 vCPUs, summing to 2.3 h.", "BoltzTraP2, band interpolation and Boltzmann transport, 5 runs (16 atoms, 34 bands): from 7 s (57 irreducible k-points) to 41 s (1,890 irreducible k-points) on 4 vCPUs (AMD EPYC), summing to 79 s.", "BoltzTraP2, band interpolation and Boltzmann transport, 2 runs (16 atoms, 34 bands): 2.4 min (5,103 irreducible k-points) and 21 min (14,440 irreducible k-points) on 32 vCPUs.", "Together these used 49 vCPU-hours."]}}